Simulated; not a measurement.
{"formula": "La2ZnTi3O10", "space_group": "I-4m2", "property": "orbital make-up of the electronic states", "method": {"name": "r²SCAN, with Löwdin's projections of the states", "program": "our DFT code", "known_error": "In our tests on 61 crystals, our DFT code and VASP agreed within 0.05 eV on a centre and 1 point on a share nine times in ten, but another choice of orbitals often changes a share by 10 to 60% of itself, and typically moves a centre by 0.1 eV, or by 0.3 for an early metal's d and 0.7 for a metal's p."}, "notes": ["Our DFT code projects the states on free atoms' orbitals, made orthogonal by Löwdin's method, and our own script averages over energy, so counts and shares are approximate.", "A shell's centre is the mean energy of the middle 80% of its filled states, over all its element's atoms, and its marks are the means around their 10% and 90% points. Its count includes its share of the bonds, so a formally empty shell has one too.", "What a shell has below the lowest energy that is counted, as in the 2s bands of N, O and F, is left out, so its count can be short.", "In our tests against measurement (in arXiv:1505.05245 and arXiv:2007.11150), r²SCAN put the d states of Zn and Cd 1.6 to 3.2 eV too high.", "Energies are from the valence-band top, and states are counted down to −12 eV, or −17 for Zn 3d. A shell may have gaps between its marks, so its centre is a mean and needn't be a level. Weight in a distant band can pull a mark far out, and the centre too.", "The shares of the highest filled and the lowest empty state are means over any states that are degenerate with them. Those within 0.3 eV can differ, since a flatter band nearby can outweigh that state.", "The rest of the states lies in shells that aren't named, such as most elements' outer s, or in no orbital, as between the atoms. Most metals' empty p shells aren't projected on, so their neighbours' counts and shares take in part of that weight.", "The d shell of La is wide enough to take in part of the neighbours' states, so its weight in the filled states can be too high.", "The f shell of La is empty in the free atom, so its count is mixed in from other states, and its weight in the filled states depends much on the projection.", "The remaining notes are on the crystal's structure and ground state.", "The gap in r²SCAN is typically 20 to 30% too narrow, by our tests."], "values": {"filled_shells": {"La 5d": {"electrons_per_atom": 1.1, "centre_eV": -2.7, "lower_mark_eV": -4.1, "upper_mark_eV": -0.9}, "La 4f": {"electrons_per_atom": 0.2, "centre_eV": -1.64, "lower_mark_eV": -3.6, "upper_mark_eV": -0.4}, "Zn 3d": {"electrons_per_atom": 9.9, "centre_eV": -4.59, "lower_mark_eV": -5.3, "upper_mark_eV": -2.7}, "Ti 3d": {"electrons_per_atom": 2.0, "centre_eV": -3.14, "lower_mark_eV": -4.4, "upper_mark_eV": -1.3}, "O 2p": {"electrons_per_atom": 4.9, "centre_eV": -2.16, "lower_mark_eV": -4.2, "upper_mark_eV": -0.5}}, "shares_within_0.3_eV_of_the_valence_band_top_percent": {"O 2p": 94, "La 5d": 1, "La 4f": 1, "Ti 3d": 1, "Zn 3d": 1, "the rest": 2}, "shares_within_0.3_eV_of_the_conduction_band_bottom_percent": {"Ti 3d": 92, "La 5d": 3, "O 2p": 3, "La 4f": 2}, "shares_of_the_highest_filled_state_percent": {"O 2p": 98, "La 4f": 1, "La 5d": 1}, "shares_of_the_lowest_empty_state_percent": {"Ti 3d": 95, "La 5d": 3, "La 4f": 2}}, "structure": {"cell": {"a": 3.822, "c": 26.933}, "sites": [["La", "4e", 0, 0, 0.4196], ["Zn", "2c", 0, 0.5, 0.25], ["Ti", "2a", 0, 0, 0], ["Ti", "4e", 0, 0, 0.1574], ["O", "4e", 0, 0, 0.0719], ["O", "4e", 0, 0, 0.2236], ["O", "4f", 0, 0.5, 0.0008], ["O", "4f", 0, 0.5, 0.1435], ["O", "4f", 0, 0.5, 0.6401]], "relaxed_in": "r²SCAN", "starting_structure": "a calculated one from the Materials Project"}, "ground_state": {"method": "r²SCAN", "program": "our DFT code", "energy_above_hull_meV_per_atom": 45, "magnetic_order": "none"}, "run_times": {"this_property": ["Our DFT code, r²SCAN single point with density of states (16 atoms, 7×7×7 k-mesh, 15×15×15 k-mesh for the density of states): 63 s on 16 vCPUs (AMD EPYC)."]}}